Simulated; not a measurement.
{"formula": "BaPtAuBiSb", "space_group": "P2_1/m", "property": "relaxed structure and formation energy", "method": {"name": "r²SCAN+rVV10", "program": "dft"}, "notes": ["A learned potential took the relaxation's first steps, and DFT finished it. No distortion of lower symmetry was looked for, except any that an order of spins or orbitals brings, so the crystal may be unstable against one.", "The values with spin–orbit coupling rest on a further run, with no atom moved. All the others leave it out. In our tests on four compounds of Pb, formation energies lay 0.12 eV per atom below measured enthalpies on average without the coupling, and 0.03 below with it.", "The hull is built from a list of measured and predicted phases of these elements, in the same method. Most of those were relaxed by a learned potential and then loosely by DFT, which in a few left the potential's cell as it was.", "In our tests the cohesive energies of 22 transition metals missed by 0.4 eV per atom on average, and a compound carries its elements' errors in proportion.", "Without spin–orbit coupling, which lowers free atoms of Tl, Pb, Bi and Po, the cohesive energy is too high.", "The states at the Fermi level are averaged over about 0.1 eV.", "Our list of phases has no other structure of this formula, so none was compared."], "structure": {"cell": {"a": 4.911, "b": 4.857, "c": 10.899, "beta": 91.65}, "sites": [["Ba", "2e", 0.2352, 0.25, 0.2536], ["Pt", "2e", 0.2555, 0.25, 0.6056], ["Au", "2e", 0.8063, 0.25, 0.0014], ["Bi", "2e", 0.2955, 0.25, 0.8604], ["Sb", "2e", 0.7488, 0.25, 0.5006]], "relaxed_in": "r²SCAN+rVV10", "before_relaxation": {"source": "a calculated one from the Open Quantum Materials Database", "space_group": "P2_1/m", "cell": {"a": 4.984, "b": 4.911, "c": 11.077, "beta": 91.68}, "sites": [["Ba", "2e", 0.2318, 0.25, 0.2551], ["Pt", "2e", 0.256, 0.25, 0.6058], ["Au", "2e", 0.8043, 0.25, 0.0008], ["Bi", "2e", 0.2955, 0.25, 0.8593], ["Sb", "2e", 0.7492, 0.25, 0.5011]]}}, "values": {"formation_energy_eV_per_atom": -0.752, "energy_above_hull_meV_per_atom": 2, "cohesive_energy_eV_per_atom": 4.25, "band_gap_eV": 0.0, "states_at_fermi_level_per_eV_per_atom": 0.3, "unenhanced_sommerfeld_coefficient_mJ_per_K2_per_mol_of_atoms": 0.72, "density_g_per_cm3": 10.99, "volume_Å3_per_atom": 25.98, "magnetic_order": "none", "formation_energy_with_spin_orbit_eV_per_atom": -0.725, "band_gap_with_spin_orbit_eV": 0.0, "states_at_fermi_level_with_spin_orbit_per_eV_per_atom": 0.29, "dimensions_of_bonding": 3, "is_polar": false, "nearest_neighbours_Å": {"Pt–Sb": 2.69, "Pt–Bi": 2.78, "Au–Bi": 2.89, "Ba–Au": 3.41}, "neighbours": {"Ba": "4 Au (1 at 3.41, 2 at 3.69 and 1 at 3.98 Å), 4 Bi (2 at 3.59 and 2 at 3.75 Å), 4 Sb (2 at 3.62, 1 at 3.64 and 1 at 3.65 Å) and 5 Pt (4 at 3.78 and 1 at 3.83 Å) [1 more Bi at 4.30 Å]", "Pt": "4 Sb (2 at 2.69 and 2 at 2.71 Å), 1 Bi at 2.78 Å and 5 Ba (4 at 3.78 and 1 at 3.83 Å)", "Au": "4 Bi (1 at 2.89, 1 at 2.90 and 2 at 2.91 Å), 2 Au at 3.09 Å and 4 Ba (1 at 3.41, 2 at 3.69 and 1 at 3.98 Å) [2 more Au at 3.87 Å]", "Bi": "1 Pt at 2.78 Å, 4 Au (1 at 2.89, 1 at 2.90 and 2 at 2.91 Å) and 4 Ba (2 at 3.59 and 2 at 3.75 Å) [1 more Ba at 4.30 Å]", "Sb": "4 Pt (2 at 2.69 and 2 at 2.71 Å), 4 Sb (2 at 3.44 and 2 at 3.46 Å) and 4 Ba (2 at 3.62, 1 at 3.64 and 1 at 3.65 Å)"}, "lowest_mixture_of_other_formulas": [{"formula": "BaPt2Sb2", "space_group": "C2/m", "share_of_atoms": 0.308, "formation_energy_eV_per_atom": -0.894, "structure_is_from": "our own calculations"}, {"formula": "PtBi2", "space_group": "Pbca", "share_of_atoms": 0.231, "formation_energy_eV_per_atom": -0.274, "structure_is_from": "the Materials Project"}, {"formula": "BaAuSb", "space_group": "P6_3/mmc", "share_of_atoms": 0.231, "formation_energy_eV_per_atom": -1.061, "structure_is_from": "the Materials Project"}, {"formula": "BaAuBi", "space_group": "P6_3/mmc", "share_of_atoms": 0.139, "formation_energy_eV_per_atom": -0.918}, {"formula": "BaAu5", "space_group": "P6/mmm", "share_of_atoms": 0.092, "formation_energy_eV_per_atom": -0.462, "structure_is_from": "the Materials Project"}], "energy_above_that_mixture_meV_per_atom": 2}, "notes_on_the_results": {"notes": ["The formation energy is relative to bcc Ba, fcc Pt, fcc Au, rhombohedral Bi and rhombohedral Sb.", "No lower state came from starting with parallel or opposed spins."], "on_the_method": {"known_error": "On compounds with a large volume per atom in our tests, it missed measured formation enthalpies by 0.06 eV per atom and volumes by 1.7% on average. Its competing phases and elements may have used any of our builds. Put on one zero, their energies agreed within 0.13 meV per atom in nine of ten, but about one magnetic run in fifty ended in another state."}}, "run_times": {"relaxation_and_ground_state": ["The learned potential PET-MAD, first guess at the structure, which DFT may not use (10 atoms): 13 s on 4 vCPUs (AMD EPYC).", "r²SCAN+rVV10 single point, 5 runs (10 atoms): from 16 s (120 k-points, light settings) to 22 s (128 k-points, light settings) on 4 vCPUs, summing to 1.7 min.", "r²SCAN+rVV10 single point, 9 runs: from 8 s (10 atoms, 120 k-points, spin-polarised, light settings) to 34 s (20 atoms, 64 k-points, spin-polarised, light settings) on 16 vCPUs, summing to 2.4 min.", "r²SCAN+rVV10 relaxation (10 atoms, 144 k-points, 5 steps): 13 s on 16 vCPUs (AMD EPYC).", "r²SCAN+rVV10 single point with band energies (10 atoms, 168 k-points, bands at 244 k-points): 18 s on 16 vCPUs (AMD EPYC).", "r²SCAN+rVV10 single point with density of states (10 atoms, 72 k-points, 576-point k-mesh for the density of states): 17 s on 16 vCPUs (AMD EPYC).", "r²SCAN+rVV10+SOC single point with density of states (10 atoms, 72 k-points, 576-point k-mesh for the density of states): 60 s on 16 vCPUs (AMD EPYC).", "Together these used 75 vCPU-minutes."]}}